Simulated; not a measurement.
{"material": "amorphous Zr₀.₆La₀.₄O₁.₈ on 4H-SiC", "family": "amorphous insulators on GaN and silicon carbide", "design": {"channel": "4H-SiC", "host": "Zr", "guest": "La", "share": 0.4, "nitrogen": 0}, "what": "one cell of amorphous Zr₀.₆La₀.₄O₁.₈", "formula": "La14Zr21O63", "method": "Quenched from the melt with the learned potential PET-MAD, which also gave the vibrations, and relaxed with its cell in r²SCAN (our DFT code). The gap with vibrations is from one snapshot, so its difference from the gap at rest is noisy. A gap is at Γ. It passes over one filled level for every 20 anions, and up to as many empty ones that are spread over fewer than ten atoms. The optical permittivity is from r²SCAN in VASP.", "check_against_measurements": {"summary": "Barriers for holes were compared with 18 photoemission values from three groups, mostly of simple oxides on GaN. A change of insulator within one group's values was 0.63 eV off, against 1.03 eV for predicting no change, but among the metal oxides alone it was hardly better than predicting no change. Barriers for electrons failed the same check (1.6 eV off, no better than no change), and oxynitrides, the interface's own dipole and the other properties are unchecked.", "properties": {"barrier for holes": {"bar": "missed, with an error in a change of 0.63 eV, where 0.5 was allowed and predicting no change gives 1.03", "least_change_taken_as_resolved": "0.65 eV"}}, "failed": {"barrier for electrons": "an error in a change of 1.63 eV, against a bar of 0.50 and 1.60 for predicting no change"}}, "known_limit": "Against 12 measured cases on GaN and SiC, ten of this method's conduction edges were within about 0.8 eV, as often high as low. MgO's was about 3 eV too low, and that of an oxide of Al and Ti 1.5 eV too high. So a change in the barrier for electrons between insulators was no better than predicting none.", "caveats": ["By our own rule, a cell is partly crystallised if its cations' strongest Bragg peak is over half a perfect crystal's. Glassy ones have 0.15 to 0.4 of it, and some lie between.", "The hybrid's gaps of these glasses can miss those of real films by about 2 eV either way. Silica's is 9.9 eV against a measured 8.9 (Afanas'ev and Stesmans, 2000), and MgO's barriers on GaN are 2.3 eV for holes and 0.1 for electrons, against a measured 1.2 and 2.8 (Supardan and colleagues, 2019)."], "quench_ps": 13.8, "partly_crystallised": false, "density_g_cm3": 5.841, "optical_permittivity_zz": 4.472, "gap_ev": {"r2scan": 4.067, "hse06": 5.12, "dielectric_dependent_pbe0": 5.636, "dielectric_dependent_pbe0_with_vibrations": 5.236}, "cations": {"La": {"anions_around": 7.714, "median_bond_angstrom": 2.529}, "Zr": {"anions_around": 6.238, "median_bond_angstrom": 2.111}}, "largest_force_left_ev_angstrom": 0.024, "structure_from_learned_potential": {"lattice_angstrom": [[11.12, 0.0, 0.0], [0.0, 11.12, 0.0], [0.0, 0.0, 11.12]], "sites_fractional": [["La", 0.0763, 0.1708, 0.9229], ["O", 0.6058, 0.6975, 0.9102], ["O", 0.289, 0.5538, 0.8577], ["O", 0.9016, 0.9485, 0.3059], ["La", 0.3181, 0.9824, 0.763], ["Zr", 0.5284, 0.8652, 0.9432], ["Zr", 0.8266, 0.5646, 0.5076], ["Zr", 0.8067, 0.9152, 0.4561], ["O", 0.4285, 0.7962, 0.5994], ["O", 0.8911, 0.4883, 0.9247], ["O", 0.4785, 0.3757, 0.558], ["Zr", 0.4896, 0.4746, 0.4108], ["O", 0.6792, 0.1633, 0.9778], ["O", 0.64, 0.5815, 0.4298], ["O", 0.9571, 0.2317, 0.3595], ["Zr", 0.4998, 0.2056, 0.9596], ["Zr", 0.0305, 0.09, 0.6096], ["O", 0.4997, 0.0957, 0.1423], ["La", 0.2794, 0.3557, 0.7134], ["Zr", 0.8051, 0.2405, 0.4657], ["O", 0.6574, 0.8802, 0.0759], ["O", 0.7092, 0.1679, 0.3262], ["O", 0.1837, 0.9168, 0.1791], ["O", 0.8994, 0.538, 0.1964], ["Zr", 0.5757, 0.7986, 0.2228], ["La", 0.2098, 0.8551, 0.4872], ["O", 0.6153, 0.3754, 0.8834], ["O", 0.8146, 0.7917, 0.7747], ["Zr", 0.7775, 0.3465, 0.9861], ["La", 0.7585, 0.0775, 0.7596], ["La", 0.9601, 0.7274, 0.2695], ["O", 0.3419, 0.567, 0.3894], ["O", 0.116, 0.7006, 0.1099], ["O", 0.4216, 0.8494, 0.1054], ["La", 0.4847, 0.5285, 0.9863], ["La", 0.0619, 0.0869, 0.2544], ["O", 0.8011, 0.4145, 0.3912], ["Zr", 0.7106, 0.5275, 0.2402], ["O", 0.9819, 0.0398, 0.061], ["O", 0.6056, 0.9388, 0.801], ["La", 0.6256, 0.7332, 0.6915], ["O", 0.1475, 0.692, 0.377], ["O", 0.483, 0.116, 0.4071], ["O", 0.9525, 0.6211, 0.6469], ["O", 0.1106, 0.3691, 0.8353], ["Zr", 0.9745, 0.3823, 0.2593], ["Zr", 0.5916, 0.3925, 0.7004], ["O", 0.6901, 0.503, 0.0633], ["O", 0.7081, 0.2661, 0.6298], ["O", 0.9923, 0.5093, 0.4332], ["O", 0.9971, 0.8937, 0.5533], ["O", 0.3517, 0.0229, 0.5525], ["Zr", 0.1741, 0.5083, 0.4498], ["O", 0.2267, 0.3223, 0.5113], ["Zr", 0.3244, 0.0197, 0.0985], ["La", 0.1156, 0.5394, 0.9692], ["O", 0.4316, 0.0303, 0.9357], ["O", 0.3868, 0.7912, 0.8492], ["O", 0.9629, 0.0134, 0.7637], ["O", 0.874, 0.2498, 0.8597], ["O", 0.2698, 0.1372, 0.2542], ["O", 0.4504, 0.2519, 0.7862], ["O", 0.9587, 0.2557, 0.5967], ["O", 0.4882, 0.5572, 0.7253], ["O", 0.2275, 0.5494, 0.6195], ["Zr", 0.3284, 0.6692, 0.7222], ["O", 0.1453, 0.0683, 0.4574], ["La", 0.8041, 0.6838, 0.9766], ["La", 0.2979, 0.6914, 0.2166], ["O", 0.5143, 0.6246, 0.1978], ["La", 0.9338, 0.41, 0.7311], ["O", 0.7364, 0.7063, 0.221], ["Zr", 0.3038, 0.1739, 0.4374], ["O", 0.0385, 0.7426, 0.8852], ["O", 0.732, 0.5137, 0.6598], ["O", 0.4241, 0.8367, 0.3484], ["Zr", 0.0722, 0.8639, 0.0248], ["O", 0.8329, 0.7349, 0.4566], ["O", 0.1568, 0.4202, 0.2872], ["Zr", 0.9825, 0.7862, 0.7122], ["O", 0.6571, 0.9103, 0.5698], ["O", 0.2907, 0.1965, 0.0221], ["O", 0.9063, 0.8252, 0.0876], ["O", 0.2895, 0.4969, 0.0958], ["O", 0.6528, 0.9192, 0.3394], ["O", 0.5935, 0.3935, 0.2846], ["O", 0.3857, 0.318, 0.3249], ["La", 0.7769, 0.0357, 0.1427], ["O", 0.4694, 0.328, 0.0904], ["O", 0.8391, 0.0711, 0.545], ["Zr", 0.5031, 0.937, 0.4756], ["O", 0.1887, 0.8038, 0.6869], ["O", 0.0882, 0.2906, 0.1228], ["Zr", 0.5401, 0.2176, 0.2669], ["O", 0.1988, 0.9795, 0.949], ["O", 0.8408, 0.2993, 0.1432], ["Zr", 0.2764, 0.3271, 0.1627], ["O", 0.1741, 0.1394, 0.7173]]}, "structure_after_r2scan": {"lattice_angstrom": [[11.37, 0.12, 0.001], [0.12, 10.679, 0.167], [0.001, 0.167, 11.402]], "sites_fractional": [["La", 0.0768, 0.1742, 0.918], ["O", 0.6201, 0.6992, 0.9132], ["O", 0.2886, 0.537, 0.85], ["O", 0.8999, 0.9437, 0.3052], ["La", 0.3246, 0.9851, 0.7668], ["Zr", 0.5338, 0.8692, 0.9479], ["Zr", 0.8193, 0.5766, 0.5053], ["Zr", 0.7781, 0.9388, 0.4379], ["O", 0.4339, 0.7864, 0.6033], ["O", 0.885, 0.4855, 0.9251], ["O", 0.4793, 0.3876, 0.5547], ["Zr", 0.4877, 0.4765, 0.399], ["O", 0.6765, 0.1622, 0.9954], ["O", 0.6362, 0.5823, 0.4221], ["O", 0.9594, 0.233, 0.3519], ["Zr", 0.5057, 0.2097, 0.959], ["Zr", 0.0392, 0.0873, 0.6103], ["O", 0.4864, 0.1005, 0.1499], ["La", 0.2748, 0.3568, 0.7089], ["Zr", 0.8168, 0.2454, 0.4685], ["O", 0.6542, 0.8812, 0.0791], ["O", 0.7204, 0.1407, 0.3513], ["O", 0.1875, 0.9114, 0.1729], ["O", 0.8935, 0.537, 0.1885], ["Zr", 0.5676, 0.7945, 0.2247], ["La", 0.2142, 0.8366, 0.5029], ["O", 0.6203, 0.3703, 0.8786], ["O", 0.8133, 0.8224, 0.7742], ["Zr", 0.7757, 0.3402, 0.9861], ["La", 0.765, 0.0624, 0.7493], ["La", 0.9585, 0.724, 0.2762], ["O", 0.3326, 0.559, 0.3799], ["O", 0.1065, 0.694, 0.1115], ["O", 0.424, 0.8428, 0.1044], ["La", 0.4848, 0.5339, 0.9741], ["La", 0.0655, 0.0713, 0.2665], ["O", 0.8044, 0.4221, 0.3904], ["Zr", 0.7074, 0.5216, 0.2427], ["O", 0.9975, 0.0459, 0.0666], ["O", 0.5974, 0.9507, 0.8035], ["La", 0.6303, 0.7367, 0.7032], ["O", 0.1461, 0.7005, 0.3684], ["O", 0.4797, 0.113, 0.4174], ["O", 0.936, 0.6297, 0.6528], ["O", 0.1006, 0.3752, 0.8196], ["Zr", 0.9797, 0.3772, 0.2363], ["Zr", 0.5871, 0.3891, 0.6963], ["O", 0.6881, 0.4928, 0.0686], ["O", 0.7134, 0.266, 0.6262], ["O", 0.9887, 0.5348, 0.4347], ["O", 0.0264, 0.8908, 0.569], ["O", 0.3462, 0.0169, 0.5529], ["Zr", 0.168, 0.5081, 0.4441], ["O", 0.2305, 0.3235, 0.5097], ["Zr", 0.3208, 0.0219, 0.0971], ["La", 0.1153, 0.5311, 0.9675], ["O", 0.4299, 0.0346, 0.9421], ["O", 0.4044, 0.7797, 0.8547], ["O", 0.9743, 0.01, 0.765], ["O", 0.8681, 0.2388, 0.8608], ["O", 0.2614, 0.1373, 0.2539], ["O", 0.4497, 0.2574, 0.7864], ["O", 0.9609, 0.261, 0.5902], ["O", 0.4951, 0.5555, 0.739], ["O", 0.2334, 0.5679, 0.6041], ["Zr", 0.3332, 0.6668, 0.7277], ["O", 0.1479, 0.0684, 0.4583], ["La", 0.8064, 0.6805, 0.9925], ["La", 0.2914, 0.693, 0.2135], ["O", 0.5171, 0.6119, 0.2124], ["La", 0.918, 0.4132, 0.7329], ["O", 0.7333, 0.7067, 0.2228], ["Zr", 0.3015, 0.1735, 0.4315], ["O", 0.0331, 0.7419, 0.8902], ["O", 0.7237, 0.5207, 0.6526], ["O", 0.4165, 0.8302, 0.3496], ["Zr", 0.0735, 0.8629, 0.0256], ["O", 0.8227, 0.7537, 0.4557], ["O", 0.1535, 0.4103, 0.2891], ["Zr", 0.9798, 0.7963, 0.7222], ["O", 0.6495, 0.9189, 0.569], ["O", 0.2793, 0.2002, 0.0261], ["O", 0.9053, 0.8342, 0.0867], ["O", 0.2905, 0.5087, 0.0924], ["O", 0.6299, 0.9183, 0.3394], ["O", 0.6019, 0.3744, 0.2925], ["O", 0.3922, 0.3128, 0.3154], ["La", 0.7954, 0.0302, 0.129], ["O", 0.4605, 0.339, 0.0725], ["O", 0.8515, 0.0629, 0.5474], ["Zr", 0.4927, 0.9238, 0.4795], ["O", 0.2055, 0.8091, 0.7087], ["O", 0.0914, 0.3328, 0.0956], ["Zr", 0.5505, 0.1971, 0.2801], ["O", 0.2021, 0.9748, 0.9477], ["O", 0.8518, 0.2774, 0.1357], ["Zr", 0.2817, 0.332, 0.159], ["O", 0.1766, 0.1411, 0.717]]}, "run_times": ["r²SCAN and HSE06 on the channel's crystal in our DFT code (8 atoms): 8 s on 16 vCPUs (Intel Xeon).", "melt, quench and vibrations of the glass with PET-MAD, 6 runs (98 atoms): 708 to 824 s each on 4 vCPUs (Intel Xeon).", "r²SCAN relaxation of the glass in our DFT code, 6 runs (98 atoms): 171 to 575 s each on 16 vCPUs (AMD EPYC, Intel Xeon).", "levels of the glass in our DFT code, once with HSE06 and twice with dielectric-dependent PBE0, 6 runs (98 atoms): 228 to 655 s each on 16 vCPUs (AMD EPYC, Intel Xeon).", "melt and quench of the insulator on the channel with PET-MAD, 10 runs (264 atoms): 889 to 1,684 s each on 16 vCPUs (AMD EPYC, Intel Xeon).", "r²SCAN relaxation of the stack in our DFT code, 10 runs (360 atoms): 170 to 428 s each on 16 vCPUs (AMD EPYC, Intel Xeon)."]}